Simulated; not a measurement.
{"formula": "GdY2Mg3Pd2Ag", "space_group": "Amm2", "property": "orbital make-up of the electronic states", "method": {"name": "r²SCAN, with Löwdin's projections of the states", "program": "our DFT code", "known_error": "In our tests on 61 crystals, our DFT code and VASP agreed within 0.05 eV on a centre and 1 point on a share nine times in ten, but another choice of orbitals often changes a share by 10 to 60% of itself, and typically moves a centre by 0.1 eV, or by 0.3 for an early metal's d and 0.7 for a metal's p."}, "notes": ["Our DFT code projects the states on free atoms' orbitals, made orthogonal by Löwdin's method, and our own script averages over energy, so counts and shares are approximate.", "A shell's centre is the mean energy of the middle 80% of its filled states, over all its element's atoms, and its marks are the means around their 10% and 90% points. Its count includes its share of the bonds, so a formally empty shell has one too.", "r²SCAN puts Gd's filled 4f states about 3 eV too high, and its empty ones too low.", "Energies are from the Fermi level, and states are counted down to −12 eV, or −17 for Gd 5d and Y 4d. A shell may have gaps between its marks, so its centre is a mean and needn't be a level. Weight in a distant band can pull a mark far out, and the centre too.", "Densities of states are of both spins, and are converged to about 5%, except beside narrow peaks and in dips. Those at the Fermi level are averaged over about 0.1 eV, so beside a steep edge they take in its tail.", "The d shells of Gd and Y are wide enough to take in part of the neighbours' states, so their weight in the filled states and at the Fermi level can be too high.", "These states are calculated without spin–orbit coupling, which would split Gd 4f.", "The remaining notes are on the crystal's structure and ground state.", "r²SCAN can choose the wrong magnetic order in a metal."], "caution": "Some of these results are doubtful; see the notes after them.", "structure": {"cell": {"a": 4.049, "b": 13.093, "c": 7.572}, "sites": [["Gd", "2a", 0, 0, 0], ["Y", "4d", 0, 0.2088, 0.3703], ["Mg", "2b", 0.5, 0, 0.3325], ["Mg", "4e", 0.5, 0.1249, 0.7041], ["Pd", "4e", 0.5, 0.1674, 0.0803], ["Ag", "2a", 0, 0, 0.5796]], "relaxed_in": "r²SCAN", "starting_structure": "a calculated one from the Open Quantum Materials Database"}, "values": {"filled_shells": {"Gd 5d": {"electrons_per_atom": 2.3, "centre_eV": -1.87, "lower_mark_eV": -4.1, "upper_mark_eV": -0.2}, "Gd 4f": {"electrons_per_atom": 7.0, "centre_eV": -5.6, "lower_mark_eV": -5.7, "upper_mark_eV": -5.5}, "Y 4d": {"electrons_per_atom": 2.2, "centre_eV": -1.86, "lower_mark_eV": -4.1, "upper_mark_eV": -0.2}, "Pd 4d": {"electrons_per_atom": 9.4, "centre_eV": -3.37, "lower_mark_eV": -3.8, "upper_mark_eV": -2.7}, "Ag 4d": {"electrons_per_atom": 9.8, "centre_eV": -5.59, "lower_mark_eV": -5.8, "upper_mark_eV": -5.3}}, "states_at_the_fermi_level_per_eV_per_atom": 0.74, "mean_states_per_eV_per_atom_in_ranges_from_the_fermi_level": {"−1.5 to 0 eV": 0.47, "−0.3 to 0 eV": 0.72, "0 to 0.3 eV": 0.7, "0 to 1.5 eV": 0.73}, "shares_at_the_fermi_level_percent": {"Y 4d": 37, "Gd 5d": 18, "Pd 4d": 4, "Gd 4f": 1, "Ag 4d": 1, "the rest": 40}, "states_at_the_fermi_level_per_eV_per_atom_of_its_element": {"Gd 5d": 1.22, "Gd 4f": 0.059, "Y 4d": 1.23, "Pd 4d": 0.12, "Ag 4d": 0.043}}, "ground_state": {"method": "r²SCAN", "program": "our DFT code", "energy_above_hull_meV_per_atom": 3, "magnetic_order": "antiferromagnetic"}, "notes_on_the_results": {"notes": ["Within 1.5 eV of the Fermi level the density of states, per eV and atom and averaged over about 0.1 eV, is highest (2.92) at the upper end of that range. Within 1.5 eV of the Fermi level it is lowest (0.22) at −1.05 eV.", "The rest of the states lies in shells that aren't named, such as most elements' outer s, or in no orbital, as between the atoms. At the Fermi level it is so large that the named shells are a poor description. Most metals' empty p shells aren't projected on, so their neighbours' counts and shares take in part of that weight."]}, "run_times": {"this_property": ["Our DFT code, r²SCAN single point with density of states (18 atoms, 6×6×6 k-mesh, 10×10×10 k-mesh for the density of states, spin-polarised): 14 min on 16 vCPUs (Intel Xeon)."]}}